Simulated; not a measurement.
{"formula": "Fr5PdO2Se", "space_group": "P4/mmm", "property": "electric field gradients and quadrupole couplings", "method": {"name": "r²SCAN+rVV10", "program": "dft", "known_error": "In our tests on 74 crystals, none a known magnet or with a U, 83 quadrupole couplings lay typically 10% from the measured ones, but small ones can be far off, and in four salts with nearly degenerate d orbitals Fe's Mössbauer splittings were mostly 1.6 to 3 times too large."}, "notes": ["The gradients are for atoms at rest. Vzz is the tensor's principal value of largest size. A coupling is the size of eQVzz/h, for the isotope's tabulated quadrupole moment Q (Stone, IAEA, INDC(NDS)-0833, 2021). A site's number counts its element's sites in the structure's order.", "We haven't compared a gradient at Fr1 and Fr2 with measurement, so the known error doesn't cover it.", "The gradients are those of the magnetic state, whose order, uneven filling of the orbitals or slight distortion can give a site a gradient or an asymmetry that the structure's symmetry forbids. Where it makes a site's atoms differ, the largest is given. An NQR line leaves out the hyperfine field of that order, which would split it.", "The values leave out spin–orbit coupling.", "The remaining notes are on the crystal's structure and ground state.", "Nearly all the compounds of Fr from which the hull is built are copies of like elements' compounds, so a missing competing phase is likelier than usual.", "r²SCAN+rVV10 can give a metal moments that are too large, or that the real one lacks, and can choose the wrong order."], "caution": "The crystal's structure or ground state is in some doubt; see the notes after the results.", "values": {"sites": {"Fr1": {"Vzz_1e21_V_per_m2": -36.2, "asymmetry": 0.0}, "Fr2": {"Vzz_1e21_V_per_m2": -39.7, "asymmetry": 0.22}, "Pd": {"Vzz_1e21_V_per_m2": null}, "O": {"Vzz_1e21_V_per_m2": 2.67, "asymmetry": 0.0, "Vzz_axis": "along c (towards a neighbouring Pd)", "isotope": "17O", "quadrupole_coupling_size_MHz": 1.65, "highest_NQR_line_MHz": 0.495}, "Se": {"Vzz_1e21_V_per_m2": -0.71, "asymmetry": 0.0}}}, "structure": {"cell": {"a": 5.923, "c": 9.821}, "sites": [["Fr", "1a", 0, 0, 0], ["Fr", "4i", 0, 0.5, 0.2657], ["Pd", "1b", 0, 0, 0.5], ["O", "2g", 0, 0, 0.3032], ["Se", "1c", 0.5, 0.5, 0]], "relaxed_in": "r²SCAN+rVV10", "starting_structure": "a guess, made by putting other elements into another crystal's structure, with its cell estimated from like compounds, by learned potentials and a fit to DFT's volumes"}, "ground_state": {"method": "r²SCAN+rVV10", "program": "dft", "energy_above_hull_meV_per_atom": 49, "magnetic_order": "ferromagnetic", "kind_of_order_is_decided_in_this_method": false}, "notes_on_the_results": {"notes": ["In 10²¹ V/m², Vzz comes out as −17.2 (asymmetry 0.00) at Pd. That isn't given as a value, since it's what is left of large parts that cancel, on which our codes have disagreed.", "By Löwdin's projections, O's p orbital along the axis of Vzz holds 1.69 electrons, and the two across it 1.75 each on average. These counts move charge from anions to cations, so they compare only between sites with like neighbours, and to about 0.03 electron. In our tests an imbalance of under 0.2 electron followed the gradient poorly.", "At Fr1, Fr2 and Se, a coarser mesh of k-points may change the gradient by up to a quarter, or by 0.04 × 10²¹ V/m² where it is small.", "The remaining notes are on the crystal's structure and ground state.", "The magnetic order is undecided, since the lowest states are too close to rank with confidence."]}, "run_times": {"this_property": ["r²SCAN+rVV10 single point with electric field gradients, 2 runs (9 atoms, spin-polarised): 2.0 min (576 k-points) and 2.8 min (1,210 k-points) on 16 vCPUs (Intel Xeon).", "r²SCAN+rVV10 single point (9 atoms, 288 k-points, spin-polarised): 84 s on 16 vCPUs (Intel Xeon).", "Together these used 98 vCPU-minutes."]}}